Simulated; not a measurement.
{"formula": "CaSn2", "space_group": "Cmmm", "property": "electric field gradients and quadrupole couplings", "method": {"name": "r²SCAN", "program": "dft", "known_error": "In our tests on 74 crystals, 83 quadrupole couplings of various elements lay typically 10% from the measured ones, and within 25% four times in five, though small ones can be far off."}, "notes": ["The gradients are for atoms at rest. Vzz is the tensor's principal value of largest size. A coupling is the size of eQVzz/h, for the isotope's tabulated quadrupole moment Q (Stone, IAEA, INDC(NDS)-0833, 2021). A site's number counts its element's sites in the structure's order.", "Spin–orbit coupling is left out, which can move the gradients at and beside Sn. In our tests it moved some heavy elements' by next to nothing, and Bi's in Bi₂Se₃ by over half."], "caution": "Some of these results are doubtful; see the notes after them.", "values": {"sites": {"Ca": {"Vzz_1e21_V_per_m2": -0.41, "asymmetry": 0.48, "Vzz_axis": "along c", "isotope": "43Ca", "quadrupole_coupling_size_MHz": 0.401, "highest_NQR_line_MHz": 0.084}, "Sn1": {"Vzz_1e21_V_per_m2": -15.9, "asymmetry": 0.75}, "Sn2": {"Vzz_1e21_V_per_m2": 17.5, "asymmetry": 0.07}, "Sn3": {"Vzz_1e21_V_per_m2": -17.0, "asymmetry": 0.6}}}, "structure": {"cell": {"a": 4.746, "b": 14.443, "c": 4.737}, "sites": [["Ca", "4i", 0, 0.3471, 0], ["Sn", "2a", 0, 0, 0], ["Sn", "2c", 0.5, 0, 0.5], ["Sn", "4j", 0, 0.1734, 0.5]], "relaxed_in": "r²SCAN", "starting_structure": "a calculated one from the Alexandria database"}, "ground_state": {"method": "r²SCAN", "program": "dft", "energy_above_hull_meV_per_atom": 100, "magnetic_order": "none"}, "notes_on_the_results": {"notes": ["At Sn1, Sn2 and Sn3, a coarser mesh of k-points may change the gradient by up to a quarter, or by 0.04 × 10²¹ V/m² where it is small.", "The remaining notes are on the crystal's structure and ground state.", "The crystal lies 100 meV per atom above another structure of this formula, one built by analogy with a form of CaGe₂, in space group R-3m."]}, "run_times": {"this_property": ["r²SCAN single point with electric field gradients, 2 runs (6 atoms): 11 s (1,200 k-points) and 15 s (2,304 k-points) on 16 vCPUs (Intel Xeon)."]}}